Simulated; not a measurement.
{"formula": "BaZnSb2", "space_group": "I4/mmm", "property": "orbital make-up of the electronic states", "method": {"name": "r²SCAN+rVV10, with Löwdin's projections of the states", "program": "our DFT code", "known_error": "In our tests on 61 crystals, our DFT code and VASP agreed within 0.05 eV on a centre and 1 point on a share nine times in ten, but another choice of orbitals often changes a share by 10 to 60% of itself, and typically moves a centre by 0.1 eV, or by 0.3 for an early metal's d and 0.7 for a metal's p."}, "notes": ["Our DFT code projects the states on free atoms' orbitals, made orthogonal by Löwdin's method, and our own script averages over energy, so counts and shares are approximate.", "A shell's centre is the mean energy of the middle 80% of its filled states, over all its element's atoms, and its marks are the means around their 10% and 90% points. Its count includes its share of the bonds, so a formally empty shell has one too.", "In our tests against measurement (in arXiv:1505.05245 and arXiv:2007.11150), r²SCAN put the d states of Zn and Cd 1.6 to 3.2 eV too high.", "Energies are from the Fermi level, and states are counted down to −17 eV. A shell may have gaps between its marks, so its centre is a mean and needn't be a level. Weight in a distant band can pull a mark far out, and the centre too.", "Densities of states are of both spins, and are converged to about 5%, except beside narrow peaks and in dips. Those at the Fermi level are averaged over about 0.1 eV, so beside a steep edge they take in its tail.", "The rest of the states lies in shells that aren't named, such as most elements' outer s, or in no orbital, as between the atoms. Most metals' empty p shells aren't projected on, so their neighbours' counts and shares take in part of that weight.", "The empty d shell of Ba is projected on for the shares, and not for the counts.", "The d shell of Ba is wide enough to take in part of the neighbours' states, so its weight at the Fermi level can be too high.", "These states are calculated without spin–orbit coupling, which would split Ba 5p and Sb 5p."], "values": {"filled_shells": {"Ba 5p": {"electrons_per_atom": 6.0, "centre_eV": -13.69, "lower_mark_eV": -13.9, "upper_mark_eV": -13.1}, "Zn 3d": {"electrons_per_atom": 10.0, "centre_eV": -7.74, "lower_mark_eV": -7.9, "upper_mark_eV": -7.5}, "Sb 5s": {"electrons_per_atom": 1.8, "centre_eV": -9.09, "lower_mark_eV": -10.6, "upper_mark_eV": -5.3}, "Sb 5p": {"electrons_per_atom": 4.2, "centre_eV": -2.38, "lower_mark_eV": -5.8, "upper_mark_eV": -0.7}}, "states_at_the_fermi_level_per_eV_per_atom": 0.13, "mean_states_per_eV_per_atom_in_ranges_from_the_fermi_level": {"−1.5 to 0 eV": 0.52, "−0.3 to 0 eV": 0.23, "0 to 0.3 eV": 0.076, "0 to 1.5 eV": 0.17}, "shares_at_the_fermi_level_percent": {"Sb 5p": 63, "Ba 5d": 25, "Sb 5s": 4, "the rest": 7}, "states_at_the_fermi_level_per_eV_per_atom_of_its_element": {"Ba 5d": 0.13, "Zn 3d": 0.001, "Sb 5s": 0.011, "Sb 5p": 0.16}}, "structure": {"cell": {"a": 4.446, "c": 24.06}, "sites": [["Ba", "4e", 0, 0, 0.1164], ["Zn", "4d", 0, 0.5, 0.25], ["Sb", "4c", 0, 0.5, 0], ["Sb", "4e", 0, 0, 0.3168]], "relaxed_in": "r²SCAN+rVV10", "starting_structure": "a calculated one from the Materials Project"}, "ground_state": {"method": "r²SCAN+rVV10", "program": "our DFT code", "energy_above_hull_meV_per_atom": 7, "magnetic_order": "none"}, "notes_on_the_results": {"notes": ["Within 1.5 eV of the Fermi level the density of states, per eV and atom and averaged over about 0.1 eV, is highest (0.82) at −1.10 eV. Within 1.5 eV of the Fermi level it is lowest (0.068) at +0.10 eV.", "The remaining notes are on the crystal's structure and ground state.", "The crystal lies 7 meV per atom above another structure of this formula, one built by analogy in space group Pnma.", "Spin–orbit coupling takes the ground state's density of states at the Fermi level from 0.13 to 0.16 per eV per atom."]}, "run_times": {"this_property": ["Our DFT code, r²SCAN+rVV10 single point with density of states, 2 runs (8 atoms, 8×8×8 k-mesh, 15×15×15 k-mesh for the density of states): 30 to 31 s each on 16 vCPUs (AMD EPYC).", "Of these, the runs added for the analysis of the shells (methods run: r²SCAN+rVV10) used 8.3 vCPU-minutes.", "Of these, the runs added for the analysis of the Fermi level (methods run: r²SCAN+rVV10) used 8.0 vCPU-minutes.", "A calculation may also rest on runs that weren't added for it."]}}